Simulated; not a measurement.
{"formula": "Ba2Pt4Ge3As", "space_group": "P-4m2", "property": "plasma frequency and Fermi velocity", "method": {"name": "r²SCAN", "program": "The DFT code and BoltzTraP2 26.3.1", "known_error": "In our tests on 28 metals, its plasma frequencies missed the measured ones by 13% in the median and were mostly too high, most of all in the magnets Fe and FeSn, at 1.7 and 2.6 times the measured."}, "notes": ["BoltzTraP2 interpolated the bands from 1575 irreducible k-points. The sums over the Fermi surface are at 300 K, without spin–orbit coupling. The plasma frequency is Drude's, unscreened. All electrons are taken to have one mean free path λ, which isn't calculated. Correlations that make electrons heavier are left out."], "values": {"plasma_frequency_eV": 4.21, "rms_fermi_velocity_1e5_m_per_s": 5.5, "resistivity_times_mean_free_path_1e-16_ohm_m2": 16.2, "lowest_plasma_frequency_eV": 1.98, "highest_plasma_frequency_eV": 4.96, "resistivity_times_mean_free_path_along_best_axis_1e-16_ohm_m2": 11.4, "resistivity_times_mean_free_path_along_worst_axis_1e-16_ohm_m2": 98.5}, "structure": {"cell": {"a": 4.566, "c": 10.072}, "sites": [["Ba", "2g", 0, 0.5, 0.2559], ["Pt", "1a", 0, 0, 0], ["Pt", "1b", 0.5, 0.5, 0], ["Pt", "2g", 0, 0.5, 0.6165], ["Ge", "1c", 0.5, 0.5, 0.5], ["Ge", "2g", 0, 0.5, 0.8823], ["As", "1d", 0, 0, 0.5]], "relaxed_in": "r²SCAN", "starting_structure": "a calculated one from the Alexandria database"}, "ground_state": {"method": "r²SCAN", "program": "dft", "energy_above_hull_meV_per_atom": 50, "magnetic_order": "none"}, "notes_on_the_results": {"notes": ["The plasma frequency is 4.96 eV in the ab plane and 1.98 along c, with a root mean square of 4.21. On their own k-mesh, these sums have 0.47 states per eV and atom at the Fermi level.", "The resistivity times λ is 11.4 × 10⁻¹⁶ Ω m² in the ab plane and 98.5 along c, with a harmonic mean of 16.2."]}, "run_times": {"this_property": ["r²SCAN single point with band energies (10 atoms, 216 k-points, bands at 50 k-points): 35 s on 4 vCPUs (AMD EPYC).", "r²SCAN single point with band energies, 9 runs (10 atoms, 216 k-points): from 21 s (bands at 105 k-points) to 51 s (bands at 788 k-points) on 16 vCPUs (AMD EPYC), summing to 5.2 min.", "BoltzTraP2, band interpolation and Boltzmann transport, 5 runs (10 atoms, 7 bands): from 5 s (50 irreducible k-points) to 20 s (1,575 irreducible k-points) on 4 vCPUs (Intel Xeon), summing to 46 s.", "Together these used 88 vCPU-minutes."]}}